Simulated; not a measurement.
{"formula": "Pd2Pt2Zn", "space_group": "Immm", "property": "optical response and colour of a metal", "method": {"name": "r²SCAN", "program": "dft", "known_error": "In our tests on 21 metals, its reflectance near 633 nm missed the measured one by 4 percentage points in the median, but by 19 to 28 in copper, TiN and AuAl₂, and in an earlier test by 38 in VN."}, "notes": ["The spectrum is that of independent particles, without local fields or spin–orbit coupling. The free electrons' damping isn't calculated, but taken as 0.1 eV. The transitions between bands are smeared by 0.1 eV, and their lifetimes, which would smooth peaks and dips, are left out.", "A reflectance is a flat surface's at normal incidence, and the colour is that of its mirror reflection in daylight. They and ε are means over polarisations. The film is free-standing and has that mean ε, and the sunlight is AM1.5G. The sphere is far smaller than the wavelength, and a value for a range is a mean over photon energy.", "The lowest plasmon is taken as the first energy at which ε₁ rises through zero with an ε₂ under 2, or under 5 if that zero is sharp. The strongest peak of energy loss can lie far higher. Over 8 eV ε₁ often grazes zero, so the plasmon can be many eV wide, and another zero could have counted. Its energy hasn't been tested against measurement."], "values": {"unscreened_plasma_energy_of_free_electrons_eV": 4.87, "least_unscreened_plasma_energy_over_polarisations_eV": 2.89, "polarisation_of_plasmon_and_onset": "along a", "lowest_plasmon_eV": 22.12, "interband_onset_eV": null, "reflectance_percent": {"450 nm": 61, "550 nm": 66, "633 nm": 70, "650 nm": 71}, "permittivity_at_633_nm": {"ε1": -15, "ε2": 25}, "interband_ε2": {"0.5 eV": 96, "0.75 eV": 71, "1 eV": 57, "1.25 eV": 44, "1.5 eV": 36, "2 eV": 23, "3 eV": 12, "5 eV": 5.2}, "plasmonic_quality_−ε1/ε2_at_633_nm": 0.61, "colour_CIELAB": {"L*": 85, "a*": 1, "b*": 5, "C*": 5}, "sunlight_absorbed_by_an_opaque_piece_percent": 30, "daylight_through_a_10_nm_film_percent": 20, "width_of_hyperbolic_range_eV": 0.0, "absorption_of_a_small_sphere_in_water_um2_per_um3": {"400 to 700 nm": 15, "700 to 1350 nm": 3.0}, "mean_interband_ε2_from_800_to_2500_nm": 59}, "structure": {"cell": {"a": 2.774, "b": 3.86, "c": 13.78}, "sites": [["Pd", "4i", 0, 0, 0.2], ["Pt", "4i", 0, 0, 0.4034], ["Zn", "2a", 0, 0, 0]], "relaxed_in": "r²SCAN", "starting_structure": "a calculated one from the Alexandria database"}, "ground_state": {"method": "r²SCAN", "program": "dft", "energy_above_hull_meV_per_atom": 43, "magnetic_order": "none"}, "notes_on_the_results": {"notes": ["The free electrons' plasma energy is 4.87 eV (6.5 along a, 4.5 along b and 2.9 along c). The plasmon is given for light polarised along a, where the crystal conducts best. That polarisation's ε₁ first rises through zero at 5.19 eV, but with an ε₂ of 5.6 that is too damped to count as a plasmon. The lowest zero that is sharp, or has little loss, is the plasmon at 22.12 eV.", "For light polarised along a, the ε₂ of the transitions between bands is already over 1 at 0.3 eV, the lowest energy that is looked at, so no onset is given. A clear window, in which it stays under 1 just above the plasmon, is looked for only where the plasmon lies under 5 eV.", "At 633 nm, depending on the polarisation, it reflects 71% along a, 68% along b and 73% along c, a contrast of 5 points.", "The absorption of a small sphere of it in water has no strong, clear peak between 0.5 and 5 eV, but rises to 88 μm² per μm³ by 5 eV. The sphere's plasmon needs ε₁ near −3.5 and a small ε₂.", "From 0.3 eV, the lowest energy that is looked at, to 1.44 eV, ε₁ is negative for one polarisation and positive for another, and that is the widest of several such stretches. But to count as hyperbolic it has to be larger in size than ε₂ in both, and no such range is 0.05 eV wide. Within that stretch it comes nearest at 0.52 eV, where ε is −137 + 101i along a, −27 + 142i along b and 31 + 92i along c."]}, "run_times": {"this_property": ["r²SCAN single point with independent-particle optics (5 atoms, 972 k-points, 486-point k-mesh for the optics, 89 bands, k·p interpolation between the k-points): 90 s on 4 vCPUs (AMD EPYC)."]}}